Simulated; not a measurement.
{"formula": "SnGe2Br6", "space_group": "P-3m1", "property": "Bader charges", "method": {"name": "r²SCAN+rVV10, with Bader's analysis of the density", "program": "our DFT code", "known_error": "In our tests on over 100 crystals, our DFT code's and VASP's mean charges of an element differed by 0.01 e in the median, and by about 0.3 e at most, in perchlorates, where our DFT code's match a calculation with all the electrons."}, "notes": ["Sites are numbered by element in the order of the structure's list, and are given only where an element's atoms differ by 0.05 e or more.", "A Bader charge is not an oxidation state: in a salt it's usually smaller, and in an alloy it also counts how the atoms share the space.", "Our own script averages the atoms' charges, and gives any maximum of the density on a bond between two like atoms of a non-metal or metalloid to those atoms.", "The values leave out spin–orbit coupling.", "The remaining notes are on the crystal's structure and ground state.", "The gap of a halide in r²SCAN+rVV10 is typically 25 to 35% too narrow, by our tests."], "values": {"mean_charges_e": {"Sn": 1.15, "Ge": 1.0, "Br": -0.53}, "charges_of_unlike_sites_e": {"Br1": -0.5, "Br2": -0.57, "Br3": -0.5}, "mean_basin_volumes_Å3": {"Sn": 22.5, "Ge": 17.9, "Br": 36.0}}, "structure": {"cell": {"a": 4.076, "c": 19.178}, "sites": [["Sn", "1a", 0, 0, 0], ["Ge", "2d", "1/3", "2/3", 0.3374], ["Br", "2c", 0, 0, 0.2556], ["Br", "2d", "1/3", "2/3", 0.0942], ["Br", "2d", "1/3", "2/3", 0.5808]], "relaxed_in": "r²SCAN+rVV10", "starting_structure": "a calculated one from the Open Quantum Materials Database"}, "ground_state": {"method": "r²SCAN+rVV10", "program": "our DFT code", "energy_above_hull_meV_per_atom": 38, "magnetic_order": "none"}, "run_times": {"this_property": ["Our DFT code, r²SCAN+rVV10 single point with Bader charges (9 atoms, 162 k-points): 22 s on 4 vCPUs (Intel Xeon)."]}}